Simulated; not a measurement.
{"step": "cyclo[CH(SiH)CHCHCHCH]* → (Cp)* + SiH*", "abbreviations": {"Cp": "cyclopentadienyl, C5H5"}, "face": "Mo₃Si(110)", "about": "Part of a network of reactions for the thermal atomic layer deposition of Mo3Si on itself. The slab was cut from the crystal at rev-vdW-DF2's lattice (a = 4.891 Å), and is 6.7 Å thick, with its lowest 44% of atoms held and Si outermost. In rev-vdW-DF2 it had the lowest surface energy of 15 endings of 5 low-index faces that aren't polar, each in its smallest cell, at chemical potentials midway between those of the film's equilibria with its two neighbouring solids. In rev-vdW-DF2's tests of this slab with Cl, CO and an adatom, a finer k-mesh than the energies' moved an energy of adsorption by up to 0.008 eV (0.5%), a wider cell (where the site was the same) by 0.005 eV (0.3%), and more held layers by 0.05 eV (3.1%), where the percentages are of those energies' mean size.", "method": "Plane-wave PAW DFT in our DFT code. rev-vdW-DF2 made the structures and vibrations, from starts that learned potentials proposed, and r²SCAN+rVV10, optB88-vdW and RPBE are single points on those structures. optB88-vdW is close kin to rev-vdW-DF2, so their agreement shows little, and RPBE has no dispersion, so it binds large fragments too weakly. A star marks what is adsorbed. Each fragment is alone in its cell on a clean face, where a film that grows is crowded and rough. Energies are electronic, with no zero-point energy unless they say so. The slab is Mo48Si24, with its lowest 32 atoms held, in a cell of 1.35 nm² by 25 Å, with a dipole correction. Its k-mesh is 2×2 shifted for structures and 3×3 shifted for energies, which are extrapolated from a Gaussian smearing of 0.2 eV. Each energy had a search for lower electronic states. rev-vdW-DF2's also tested for a magnet, and the other methods have spin only where it found one. Wavenumbers are with the slab held still, so by the reduced mass the stretch of a bond to one of its atoms is too low, by up to about half where that atom is much the lighter. Reactants and products are each at their lowest found, and apart, from runs that aren't among those timed here. Atoms count as bonded within 1.22 times the sum of their covalent radii plus 0.1 Å, and hollows of different stacking aren't told apart.", "search": "The learned potential PET-MAD began 18 scans and 40 guesses with the bonds half made, and refined the lowest, which it also tried at 24 other places. Another learned potential climbed from 32 copies of the lowest tops. DFT tried 5 of the lowest paths, and a lower one may exist. Moves between sites and conformers are taken to be faster than the step. One calculator jumped between all these structures, which is the likely cause of any warning on its trajectory's energy.", "known_errors": ["Against 15 barriers of small molecules on Ru, Rh, Ir and NiAl, derived from measurements (three are those of functionals that match molecular beams, one of them RPBE), the mean absolute error was 0.41 eV (46% of the mean size) in rev-vdW-DF2, 0.50 (55%) in r²SCAN+rVV10, 0.35 (39%) in optB88-vdW and 0.16 (18%) in RPBE. On average rev-vdW-DF2 put the 7 from the gas 0.56 eV (77%) too low, the 5 splittings on the surface 0.29 eV (31%) too low and the 3 recombinations 0.28 eV (22%) too high. In rev-vdW-DF2, 29 differences between them of over 0.2 eV (0.87 on average) were 58% off, and 86% had the right sign. So rev-vdW-DF2 missed our pass mark (0.2 eV and 25%, with differences under 50% off and 85% right in sign). RPBE met it. Trends between faces are barely tested. No measured case had a halogen, a precursor or a large ligand, or was on Mo or a silicide.", "A random 162 steps were searched again on PET-MAD alone, about three times as hard and from another seed. In rev-vdW-DF2 its top was over 0.1 eV lower (about 14% of a typical barrier) in 24, and that much higher in 11. Only 10 of the lower ones were converged saddles that lead to the products, and those were at most 0.5 eV lower.", "As a test of the program alone, VASP made r²SCAN+rVV10 single points on the same structures for 1099 steps of smaller fragments without spin. Its barriers differed from our DFT code's by a mean 0.004 eV (0.6% of their mean size), and by at most 0.03."], "outcome": "The top is a saddle that was converged on DFT's forces, with a negative curvature along its mode. DFT relaxations from its two sides gave the structures before and after it. Those could stop at 0.05 eV/Å, so either may be a shelf and no true minimum.", "top_above_the_reactants_eV": {"rev-vdW-DF2": 0.5, "r²SCAN+rVV10": 0.62, "optB88-vdW": 0.48, "RPBE": 0.88, "range": "0.40 eV, 65% of their mean size (0.14 eV without RPBE)"}, "reaction_energy_eV": {"rev-vdW-DF2": -0.21, "r²SCAN+rVV10": -0.2, "optB88-vdW": -0.19, "RPBE": 0.15, "range": "0.36 eV, 192% of their mean size (0.02 eV without RPBE)", "signs": "differ, but only by RPBE's"}, "rates": {"about": "By transition-state theory, at kT/h over the highest in free energy of the top and the two sides, with no tunnelling, diffusion or count of equivalent paths. Where two fragments meet, a constant is per site, and is to be multiplied by both coverages. The adsorbate's atoms vibrate harmonically on a rigid slab, with imaginary modes and those under 50 cm⁻¹ raised to that, which understates the entropy of what is loosely bound.", "°C": [200, 300, 400], "forward": {"rev-vdW-DF2_zero_point_change_to_the_top_eV": -0.04, "rev-vdW-DF2_prefactor_over_the_top_at_300_°C_per_s": "2.0e+12", "log10_rate_constant_per_s": {"rev-vdW-DF2": [7.3, 8.2, 8.9], "r²SCAN+rVV10": [6.1, 7.2, 8.0], "optB88-vdW": [7.6, 8.4, 9.1], "RPBE": [3.3, 4.9, 6.1], "range": [4.3, 3.5, 3.0], "range_without_RPBE": [1.5, 1.2, 1.1]}}, "backward": {"rev-vdW-DF2_zero_point_change_to_the_top_eV": -0.02, "rev-vdW-DF2_prefactor_over_the_top_at_300_°C_per_s": "4.7e+12", "log10_rate_constant_per_s": {"rev-vdW-DF2": [5.3, 6.6, 7.5], "r²SCAN+rVV10": [4.1, 5.6, 6.6], "optB88-vdW": [5.7, 6.9, 7.8], "RPBE": [5.0, 6.4, 7.3], "range": [1.6, 1.3, 1.2], "range_without_RPBE": [1.6, 1.3, 1.2]}}}, "in_rev-vdW-DF2": {"apart": {"cyclo[CH(SiH)CHCHCHCH]*": "Si to 2 Mo and 2 Si; H to 1 Mo", "(Cp)*": "C to 1 Mo; C to 1 Si", "SiH*": "Si to 2 Mo and 2 Si"}, "along_the_path": {"before": {"eV_against_the_top_on_the_structures_mesh": -0.4, "parting_Si1–C3_Å": 1.97, "bonded": "Si to 1 Mo and 1 Si"}, "top": {"eV_against_the_top_on_the_structures_mesh": 0.0, "parting_Si1–C3_Å": 2.58, "bonded": "Si to 2 Mo and 2 Si; C to 1 Mo"}, "after": {"eV_against_the_top_on_the_structures_mesh": -0.44, "parting_Si1–C3_Å": 3.14, "bonded": "Si to 2 Mo and 2 Si; C to 1 Si; C to 1 Mo"}}, "at_the_top": {"bonds_to_the_slab_Å": {"Si1–Mo(s)": [2.48, 2.63], "Si1–Si(s)": [2.49, 2.6], "C5–Mo(s)": [2.41]}, "own_bonds_Å": {"Si1–H2": 1.5, "C3–C5": 1.47, "C5–C7": 1.45, "C7–C9": 1.39, "C3–C11": 1.4, "C9–C11": 1.42}, "bader_charge_e": -0.38, "bader_charges_e": {"Si1": 0.6, "C3": -0.15, "C5": -0.23, "C7": -0.06, "C9": -0.05, "C11": -0.07}, "work_function_eV": {"clean": 4.7, "with_it": 4.6}, "d_band_centre_of_the_bonded_atoms_when_clean_eV": -0.28, "largest_move_of_a_slab_atom_Å": 0.25, "wavenumbers_cm-1": "74i 61 79 111 124 205 213 224 324 450 559 590 663 688 734 758 801 815 844 883 974 994 1050 1059 1100 1230 1281 1351 1392 1453 2098 3050 3100 3109 3119 3131", "structure_Å": "Si1 0.00 0.00 1.41; H2 0.34 -0.55 2.76; C3 -1.41 1.70 2.73; H4 -1.91 0.77 2.99; C5 -2.10 2.81 2.05; H6 -3.18 2.89 2.17; C7 -1.26 3.97 2.30; H8 -1.51 4.99 2.00; C9 -0.11 3.58 2.97; H10 0.73 4.22 3.23; C11 -0.22 2.20 3.27; H12 0.50 1.62 3.85; Mo(s) -1.45 -0.26 -0.59; Mo(s) 1.73 0.03 -0.57; Si(s) 0.21 -2.18 0.01; Si(s) 0.18 2.03 -0.02; Mo(s) -2.21 2.85 -0.36"}}, "run_times": ["a search for a fragment's poses with the learned potential PET-MAD (84 atoms): 681 s on 16 vCPUs (AMD EPYC).", "a search for a step's saddles with the learned potential PET-MAD (84 atoms): 1,336 s on 16 vCPUs (AMD EPYC).", "rev-vdW-DF2 search for a saddle and its ends in our DFT code, with the learned potential PET-MAD choosing the steps, 2 runs (84 atoms): 1,443 to 1,862 s each on 16 vCPUs (Intel Xeon).", "rev-vdW-DF2 relaxation of a slab in our DFT code (72 atoms): 31 s on 16 vCPUs (AMD EPYC).", "rev-vdW-DF2 single point on a slab in our DFT code, with a search for lower electronic states, 3 runs (72 to 84 atoms): 15 to 267 s each on 16 vCPUs (AMD EPYC).", "r²SCAN+rVV10 single point on a slab in our DFT code, with a search for lower electronic states, 2 runs (72 to 84 atoms): 108 to 164 s each on 16 vCPUs (AMD EPYC).", "optB88-vdW single point on a slab in our DFT code, with a search for lower electronic states, 2 runs (72 to 84 atoms): 43 to 98 s each on 16 vCPUs (AMD EPYC).", "RPBE single point on a slab in our DFT code, with a search for lower electronic states, 2 runs (72 to 84 atoms): 35 to 107 s each on 16 vCPUs (AMD EPYC, Intel Xeon).", "searches for saddles and their ends with a learned potential, and not DFT (84 atoms): 13 s on one shared H100.", "rev-vdW-DF2 force constants of an adsorbate by finite differences in our DFT code, 2 runs (84 atoms): 498 to 2,169 s each on 16 vCPUs (AMD EPYC, Intel Xeon)."]}